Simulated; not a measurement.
{"material": "amorphous Al₀.₆Zr₀.₄O₁.₇ on 4H-SiC", "family": "amorphous insulators on GaN and silicon carbide", "design": {"channel": "4H-SiC", "host": "Al", "guest": "Zr", "share": 0.4, "nitrogen": 0}, "what": "one periodic stack of amorphous Al₀.₆Zr₀.₄O₁.₇ and 4H-SiC(0001), with two interfaces", "formula": "Al24Zr16C120H24O80Si120", "method": "Quenched from the melt with the learned potential PET-MAD, and partly relaxed in r²SCAN with the channel's inner planes held. The barriers use this stack's line-up, HSE06 edges for the channel, and dielectric-dependent PBE0 edges for the vibrating glass. The channel is two mirrored halves, whose backs are capped with hydrogen and face each other across a gap.", "check_against_measurements": {"summary": "Barriers for holes were compared with 18 photoemission values from three groups, mostly of simple oxides on GaN. A change of insulator within one group's values was 0.63 eV off, against 1.03 eV for predicting no change, but among the metal oxides alone it was hardly better than predicting no change. Barriers for electrons failed the same check (1.6 eV off, no better than no change), and oxynitrides, the interface's own dipole and the other properties are unchecked.", "properties": {"barrier for holes": {"bar": "missed, with an error in a change of 0.63 eV, where 0.5 was allowed and predicting no change gives 1.03", "least_change_taken_as_resolved": "0.65 eV"}}, "failed": {"barrier for electrons": "an error in a change of 1.63 eV, against a bar of 0.50 and 1.60 for predicting no change"}}, "known_limit": "Against 12 measured cases on GaN and SiC, ten of this method's conduction edges were within about 0.8 eV, as often high as low. MgO's was about 3 eV too low, and that of an oxide of Al and Ti 1.5 eV too high. So a change in the barrier for electrons between insulators was no better than predicting none.", "caveats": ["By our own rule, a cell is partly crystallised if its cations' strongest Bragg peak is over half a perfect crystal's. Glassy ones have 0.15 to 0.4 of it, and some lie between.", "The hybrid's gaps of these glasses can miss those of real films by about 2 eV either way. Silica's is 9.9 eV against a measured 8.9 (Afanas'ev and Stesmans, 2000), and MgO's barriers on GaN are 2.3 eV for holes and 0.1 for electrons, against a measured 1.2 and 2.8 (Supardan and colleagues, 2019)."], "against_photoemission": "This very pair wasn't compared. In the check's Al₂O₃ on 4H-SiC, the insulator's conduction edge over the channel's valence edge is 0.82 eV below one group's measured value, and the barrier for holes is 0.71 eV above one group's measured value. This design may miss by another amount.", "quench_ps": 13.8, "partly_crystallised": false, "strongest_bragg_peak_of_the_cations": 0.236, "barriers_ev": {"electrons": 1.181, "holes": 2.319}, "r2scan_gap_at_one_k_point_ev": 2.368, "largest_force_left_ev_angstrom": 0.092, "structure_from_learned_potential": {"lattice_angstrom": [[9.228, 5.328, 0.0], [-9.228, 5.328, 0.0], [0.0, 0.0, 45.203]], "sites_fractional": [["Si", 0.0012, 0.5094, 0.6057], ["Si", 0.1758, 0.8381, 0.6071], ["Si", 0.0054, 0.0102, 0.6063], ["Si", 0.1701, 0.3355, 0.6044], ["Si", 0.3341, 0.6669, 0.6059], ["Si", 0.3312, 0.1668, 0.6074], ["Si", 0.4968, 0.5054, 0.6071], ["Si", 0.6749, 0.8394, 0.6059], ["Si", 0.5029, 0.0064, 0.6069], ["Si", 0.6683, 0.3349, 0.6052], ["Si", 0.8302, 0.6664, 0.607], ["Si", 0.833, 0.1674, 0.6044], ["C", 0.1695, 0.6706, 0.592], ["C", 0.3365, 0.004, 0.5924], ["C", 0.1698, 0.1696, 0.591], ["C", 0.3332, 0.5032, 0.5909], ["C", 0.5031, 0.8369, 0.5942], ["C", 0.4996, 0.3362, 0.5941], ["C", 0.6673, 0.6691, 0.5925], ["C", 0.8377, 0.004, 0.591], ["C", 0.6672, 0.1687, 0.5913], ["C", 0.8336, 0.5037, 0.5919], ["C", 0.0026, 0.8362, 0.5953], ["C", 0.0011, 0.3388, 0.5933], ["Si", 0.1671, 0.6672, 0.5504], ["Si", 0.3338, 0.0008, 0.5507], ["Si", 0.1674, 0.1669, 0.5501], ["Si", 0.3335, 0.5006, 0.55], ["Si", 0.5005, 0.834, 0.5512], ["Si", 0.4993, 0.3336, 0.5513], ["Si", 0.6667, 0.6668, 0.5507], ["Si", 0.8341, 0.0004, 0.55], ["Si", 0.6662, 0.1666, 0.5501], ["Si", 0.8333, 0.5008, 0.5503], ["Si", 0.0004, 0.8338, 0.5515], ["Si", 0.0002, 0.3346, 0.5507], ["C", 0.1667, 0.5, 0.5367], ["C", 0.3333, 0.8333, 0.5367], ["C", 0.1667, 1.0, 0.5367], ["C", 0.3333, 0.3333, 0.5367], ["C", 0.5, 0.6667, 0.5367], ["C", 0.5, 0.1667, 0.5367], ["C", 0.6667, 0.5, 0.5367], ["C", 0.8333, 0.8333, 0.5367], ["C", 0.6667, 1.0, 0.5367], ["C", 0.8333, 0.3333, 0.5367], ["C", 0.0, 0.6667, 0.5367], ["C", 0.0, 0.1667, 0.5367], ["Si", 0.1667, 0.5, 0.4948], ["Si", 0.3333, 0.8333, 0.4948], ["Si", 0.1667, 1.0, 0.4948], ["Si", 0.3333, 0.3333, 0.4948], ["Si", 0.5, 0.6667, 0.4948], ["Si", 0.5, 0.1667, 0.4948], ["Si", 0.6667, 0.5, 0.4948], ["Si", 0.8333, 0.8333, 0.4948], ["Si", 0.6667, 1.0, 0.4948], ["Si", 0.8333, 0.3333, 0.4948], ["Si", 0.0, 0.6667, 0.4948], ["Si", 0.0, 0.1667, 0.4948], ["C", 0.1667, 0.6667, 0.4809], ["C", 0.3333, 0.0, 0.4809], ["C", 0.1667, 0.1667, 0.4809], ["C", 0.3333, 0.5, 0.4809], ["C", 0.5, 0.8333, 0.4809], ["C", 0.5, 0.3333, 0.4809], ["C", 0.6667, 0.6667, 0.4809], ["C", 0.8333, 0.0, 0.4809], ["C", 0.6667, 0.1667, 0.4809], ["C", 0.8333, 0.5, 0.4809], ["C", 0.0, 0.8333, 0.4809], ["C", 0.0, 0.3333, 0.4809], ["Si", 0.1667, 0.6667, 0.4391], ["Si", 0.3333, 0.0, 0.4391], ["Si", 0.1667, 0.1667, 0.4391], ["Si", 0.3333, 0.5, 0.4391], ["Si", 0.5, 0.8333, 0.4391], ["Si", 0.5, 0.3333, 0.4391], ["Si", 0.6667, 0.6667, 0.4391], ["Si", 0.8333, 0.0, 0.4391], ["Si", 0.6667, 0.1667, 0.4391], ["Si", 0.8333, 0.5, 0.4391], ["Si", 0.0, 0.8333, 0.4391], ["Si", 0.0, 0.3333, 0.4391], ["C", 1.0, 0.5, 0.4253], ["C", 0.1667, 0.8333, 0.4253], ["C", 0.0, 0.0, 0.4253], ["C", 0.1667, 0.3333, 0.4253], ["C", 0.3333, 0.6667, 0.4253], ["C", 0.3333, 0.1667, 0.4253], ["C", 0.5, 0.5, 0.4253], ["C", 0.6667, 0.8333, 0.4253], ["C", 0.5, 1.0, 0.4253], ["C", 0.6667, 0.3333, 0.4253], ["C", 0.8333, 0.6667, 0.4253], ["C", 0.8333, 0.1667, 0.4253], ["Si", 1.0, 0.5, 0.3834], ["Si", 0.1667, 0.8333, 0.3834], ["Si", 0.0, 0.0, 0.3834], ["Si", 0.1667, 0.3333, 0.3834], ["Si", 0.3333, 0.6667, 0.3834], ["Si", 0.3333, 0.1667, 0.3834], ["Si", 0.5, 0.5, 0.3834], ["Si", 0.6667, 0.8333, 0.3834], ["Si", 0.5, 1.0, 0.3834], ["Si", 0.6667, 0.3333, 0.3834], ["Si", 0.8333, 0.6667, 0.3834], ["Si", 0.8333, 0.1667, 0.3834], ["C", 0.1667, 0.6667, 0.3695], ["C", 0.3333, 0.0, 0.3695], ["C", 0.1667, 0.1667, 0.3695], ["C", 0.3333, 0.5, 0.3695], ["C", 0.5, 0.8333, 0.3695], ["C", 0.5, 0.3333, 0.3695], ["C", 0.6667, 0.6667, 0.3695], ["C", 0.8333, 0.0, 0.3695], ["C", 0.6667, 0.1667, 0.3695], ["C", 0.8333, 0.5, 0.3695], ["C", 0.0, 0.8333, 0.3695], ["C", 0.0, 0.3333, 0.3695], ["H", 0.1667, 0.6667, 0.3458], ["H", 0.3333, 0.0, 0.3458], ["H", 0.1667, 0.1667, 0.3458], ["H", 0.3333, 0.5, 0.3458], ["H", 0.5, 0.8333, 0.3458], ["H", 0.5, 0.3333, 0.3458], ["H", 0.6667, 0.6667, 0.3458], ["H", 0.8333, 0.0, 0.3458], ["H", 0.6667, 0.1667, 0.3458], ["H", 0.8333, 0.5, 0.3458], ["H", 0.0, 0.8333, 0.3458], ["H", 0.0, 0.3333, 0.3458], ["Si", 0.996, 0.5004, 0.9982], ["Si", 0.1636, 0.8347, 0.0008], ["Si", 0.998, 0.0003, 0.9992], ["Si", 0.1675, 0.3332, 0.9979], ["Si", 0.3347, 0.6755, 0.9978], ["Si", 0.3353, 0.1655, 0.0002], ["Si", 0.4963, 0.501, 0.9994], ["Si", 0.6663, 0.833, 0.0004], ["Si", 0.5023, 0.0025, 0.001], ["Si", 0.664, 0.3353, 0.0004], ["Si", 0.8316, 0.6677, 0.0014], ["Si", 0.835, 0.1743, 0.9994], ["C", 0.1638, 0.6664, 0.0127], ["C", 0.3338, 0.9999, 0.0143], ["C", 0.1669, 0.1667, 0.013], ["C", 0.3308, 0.5033, 0.0123], ["C", 0.5017, 0.8356, 0.0141], ["C", 0.498, 0.3355, 0.0139], ["C", 0.6638, 0.6664, 0.0141], ["C", 0.8319, 0.0035, 0.013], ["C", 0.6678, 0.1705, 0.0141], ["C", 0.8322, 0.5005, 0.014], ["C", 0.9975, 0.8354, 0.0145], ["C", 0.0025, 0.337, 0.0127], ["Si", 0.166, 0.6659, 0.055], ["Si", 0.3333, 0.9999, 0.0559], ["Si", 0.1667, 0.1667, 0.0551], ["Si", 0.3325, 0.5006, 0.0548], ["Si", 0.5002, 0.8334, 0.0557], ["Si", 0.4996, 0.3339, 0.0556], ["Si", 0.6657, 0.6664, 0.0558], ["Si", 0.833, 0.0008, 0.0553], ["Si", 0.6672, 0.1673, 0.0558], ["Si", 0.8335, 0.4999, 0.0557], ["Si", 0.9997, 0.834, 0.0559], ["Si", 0.0009, 0.3343, 0.0551], ["C", 0.1667, 0.5, 0.0695], ["C", 0.3333, 0.8333, 0.0695], ["C", 0.1667, 1.0, 0.0695], ["C", 0.3333, 0.3333, 0.0695], ["C", 0.5, 0.6667, 0.0695], ["C", 0.5, 0.1667, 0.0695], ["C", 0.6667, 0.5, 0.0695], ["C", 0.8333, 0.8333, 0.0695], ["C", 0.6667, 1.0, 0.0695], ["C", 0.8333, 0.3333, 0.0695], ["C", 0.0, 0.6667, 0.0695], ["C", 0.0, 0.1667, 0.0695], ["Si", 0.1667, 0.5, 0.1114], ["Si", 0.3333, 0.8333, 0.1114], ["Si", 0.1667, 1.0, 0.1114], ["Si", 0.3333, 0.3333, 0.1114], ["Si", 0.5, 0.6667, 0.1114], ["Si", 0.5, 0.1667, 0.1114], ["Si", 0.6667, 0.5, 0.1114], ["Si", 0.8333, 0.8333, 0.1114], ["Si", 0.6667, 1.0, 0.1114], ["Si", 0.8333, 0.3333, 0.1114], ["Si", 0.0, 0.6667, 0.1114], ["Si", 0.0, 0.1667, 0.1114], ["C", 0.1667, 0.6667, 0.1254], ["C", 0.3333, 0.0, 0.1254], ["C", 0.1667, 0.1667, 0.1254], ["C", 0.3333, 0.5, 0.1254], ["C", 0.5, 0.8333, 0.1254], ["C", 0.5, 0.3333, 0.1254], ["C", 0.6667, 0.6667, 0.1254], ["C", 0.8333, 0.0, 0.1254], ["C", 0.6667, 0.1667, 0.1254], ["C", 0.8333, 0.5, 0.1254], ["C", 0.0, 0.8333, 0.1254], ["C", 0.0, 0.3333, 0.1254], ["Si", 0.1667, 0.6667, 0.1671], ["Si", 0.3333, 0.0, 0.1671], ["Si", 0.1667, 0.1667, 0.1671], ["Si", 0.3333, 0.5, 0.1671], ["Si", 0.5, 0.8333, 0.1671], ["Si", 0.5, 0.3333, 0.1671], ["Si", 0.6667, 0.6667, 0.1671], ["Si", 0.8333, 0.0, 0.1671], ["Si", 0.6667, 0.1667, 0.1671], ["Si", 0.8333, 0.5, 0.1671], ["Si", 0.0, 0.8333, 0.1671], ["Si", 0.0, 0.3333, 0.1671], ["C", 1.0, 0.5, 0.1809], ["C", 0.1667, 0.8333, 0.1809], ["C", 0.0, 0.0, 0.1809], ["C", 0.1667, 0.3333, 0.1809], ["C", 0.3333, 0.6667, 0.1809], ["C", 0.3333, 0.1667, 0.1809], ["C", 0.5, 0.5, 0.1809], ["C", 0.6667, 0.8333, 0.1809], ["C", 0.5, 1.0, 0.1809], ["C", 0.6667, 0.3333, 0.1809], ["C", 0.8333, 0.6667, 0.1809], ["C", 0.8333, 0.1667, 0.1809], ["Si", 1.0, 0.5, 0.2228], ["Si", 0.1667, 0.8333, 0.2228], ["Si", 0.0, 0.0, 0.2228], ["Si", 0.1667, 0.3333, 0.2228], ["Si", 0.3333, 0.6667, 0.2228], ["Si", 0.3333, 0.1667, 0.2228], ["Si", 0.5, 0.5, 0.2228], ["Si", 0.6667, 0.8333, 0.2228], ["Si", 0.5, 1.0, 0.2228], ["Si", 0.6667, 0.3333, 0.2228], ["Si", 0.8333, 0.6667, 0.2228], ["Si", 0.8333, 0.1667, 0.2228], ["C", 0.1667, 0.6667, 0.2368], ["C", 0.3333, 0.0, 0.2368], ["C", 0.1667, 0.1667, 0.2368], ["C", 0.3333, 0.5, 0.2368], ["C", 0.5, 0.8333, 0.2368], ["C", 0.5, 0.3333, 0.2368], ["C", 0.6667, 0.6667, 0.2368], ["C", 0.8333, 0.0, 0.2368], ["C", 0.6667, 0.1667, 0.2368], ["C", 0.8333, 0.5, 0.2368], ["C", 0.0, 0.8333, 0.2368], ["C", 0.0, 0.3333, 0.2368], ["H", 0.1667, 0.6667, 0.2604], ["H", 0.3333, 0.0, 0.2604], ["H", 0.1667, 0.1667, 0.2604], ["H", 0.3333, 0.5, 0.2604], ["H", 0.5, 0.8333, 0.2604], ["H", 0.5, 0.3333, 0.2604], ["H", 0.6667, 0.6667, 0.2604], ["H", 0.8333, 0.0, 0.2604], ["H", 0.6667, 0.1667, 0.2604], ["H", 0.8333, 0.5, 0.2604], ["H", 0.0, 0.8333, 0.2604], ["H", 0.0, 0.3333, 0.2604], ["O", 0.3582, 0.9312, 0.9176], ["Al", 0.3474, 0.2735, 0.716], ["O", 0.5936, 0.2856, 0.7661], ["Al", 0.5864, 0.6588, 0.9401], ["O", 0.0505, 0.1766, 0.7501], ["O", 0.6039, 0.6539, 0.6929], ["O", 0.5936, 0.6613, 0.8569], ["O", 0.6815, 0.4527, 0.8508], ["O", 0.8711, 0.8899, 0.6874], ["O", 0.4605, 0.8656, 0.8619], ["O", 0.5388, 0.3795, 0.7203], ["O", 0.1533, 0.8388, 0.9654], ["O", 0.2554, 0.5556, 0.7413], ["O", 0.3443, 0.4252, 0.9014], ["Al", 0.1827, 0.2137, 0.7768], ["O", 0.1698, 0.3199, 0.9614], ["O", 0.3871, 0.3345, 0.8449], ["Zr", 0.934, 0.9915, 0.7284], ["O", 0.8397, 0.3276, 0.6819], ["Al", 0.1692, 0.6574, 0.6639], ["O", 0.67, 0.8237, 0.9632], ["O", 0.2438, 0.0978, 0.6983], ["O", 0.653, 0.0258, 0.7997], ["O", 0.5008, 0.7271, 0.9159], ["O", 0.8444, 0.3046, 0.8483], ["Zr", 0.0796, 0.4524, 0.767], ["Al", 0.9136, 0.2116, 0.871], ["O", 0.9428, 0.3686, 0.7324], ["O", 0.694, 0.5892, 0.7521], ["Zr", 0.7022, 0.3052, 0.723], ["O", 0.8176, 0.1481, 0.6402], ["O", 0.1845, 0.7671, 0.6951], ["Al", 0.6138, 0.9596, 0.7216], ["O", 0.4911, 0.5047, 0.9629], ["O", 0.7189, 0.7804, 0.7962], ["O", 0.4653, 0.7129, 0.8052], ["Zr", 0.6269, 0.8515, 0.8804], ["O", 0.7876, 0.3432, 0.9169], ["O", 0.488, 0.8608, 0.7558], ["Al", 0.8593, 0.0325, 0.6655], ["O", 0.3036, 0.9585, 0.7528], ["O", 0.0127, 0.1776, 0.6884], ["O", 0.7114, 0.8543, 0.6416], ["O", 0.1056, 0.6483, 0.84], ["O", 0.306, 0.1465, 0.6433], ["O", 0.5613, 0.1874, 0.8208], ["Zr", 0.2848, 0.7528, 0.7345], ["Al", 0.2382, 0.3641, 0.8358], ["Al", 0.8232, 0.724, 0.7761], ["O", 0.5127, 0.0091, 0.9649], ["O", 0.9987, 0.5434, 0.6424], ["Al", 0.697, 0.1392, 0.8321], ["O", 0.4804, 0.5238, 0.642], ["O", 0.0991, 0.285, 0.8625], ["O", 0.0903, 0.47, 0.9091], ["O", 0.1257, 0.6722, 0.7666], ["O", 0.3529, 0.7097, 0.9628], ["O", 0.8043, 0.8836, 0.9031], ["Al", 0.62, 0.8626, 0.7811], ["O", 0.3041, 0.3538, 0.6878], ["Zr", 0.346, 0.9885, 0.6789], ["O", 0.9272, 0.192, 0.9097], ["Zr", 0.1626, 0.8998, 0.9248], ["Al", 0.1782, 0.1857, 0.6662], ["O", 0.5583, 0.178, 0.6907], ["Zr", 0.499, 0.0642, 0.7774], ["O", 0.9728, 0.4873, 0.9614], ["O", 0.7595, 0.0473, 0.857], ["O", 0.4879, 0.277, 0.9089], ["O", 0.1858, 0.333, 0.6402], ["O", 0.3427, 0.3051, 0.755], ["O", 0.6502, 0.1181, 0.7415], ["Al", 0.2044, 0.4522, 0.8861], ["Al", 0.9531, 0.3456, 0.9332], ["O", 0.8451, 0.1899, 0.9627], ["Zr", 0.1437, 0.8697, 0.7858], ["Al", 0.4559, 0.8546, 0.9368], ["Al", 0.5755, 0.6429, 0.8181], ["O", 0.5473, 0.4745, 0.8008], ["O", 0.6689, 0.5821, 0.9157], ["Al", 0.8264, 0.4809, 0.6629], ["O", 0.9673, 0.8563, 0.7541], ["O", 0.3284, 0.9013, 0.807], ["Al", 0.7346, 0.739, 0.6665], ["O", 0.8259, 0.6631, 0.9655], ["O", 0.0134, 0.0441, 0.642], ["Zr", 0.3247, 0.7398, 0.8334], ["O", 0.7216, 0.0376, 0.6887], ["O", 0.794, 0.5289, 0.698], ["O", 0.9192, 0.4254, 0.7948], ["O", 0.1764, 0.0667, 0.7947], ["Zr", 0.8384, 0.0121, 0.9357], ["O", 0.9246, 0.6953, 0.8029], ["O", 0.2064, 0.8337, 0.643], ["Zr", 0.8457, 0.5552, 0.9321], ["Al", 0.3161, 0.4892, 0.663], ["Zr", 0.2902, 0.2656, 0.9334], ["Al", 0.6645, 0.5637, 0.7136], ["Zr", 0.585, 0.1783, 0.9313], ["O", 0.6906, 0.3342, 0.6411], ["Al", 0.5371, 0.3375, 0.8265], ["O", 0.6338, 0.0048, 0.9183], ["O", 0.4451, 0.8976, 0.7022], ["O", 0.808, 0.6436, 0.6441], ["Zr", 0.5385, 0.4591, 0.8824], ["O", 0.3144, 0.648, 0.6425], ["O", 0.5123, 0.0293, 0.6433], ["Al", 0.6821, 0.1599, 0.665], ["O", 0.1786, 0.3506, 0.7989], ["O", 0.997, 0.7125, 0.9096], ["O", 0.2885, 0.5389, 0.8515], ["O", 0.1677, 0.0847, 0.9133], ["Al", 0.5353, 0.4131, 0.7632], ["O", 0.657, 0.3302, 0.9643], ["O", 0.3483, 0.1648, 0.9639], ["O", 0.1598, 0.4992, 0.6822], ["Al", 0.0057, 0.343, 0.6969], ["O", 0.9842, 0.997, 0.9631], ["O", 0.7353, 0.9178, 0.7442], ["Zr", 0.9051, 0.5182, 0.83]]}, "structure_after_r2scan": {"lattice_angstrom": [[9.228, 5.328, 0.0], [-9.228, 5.328, 0.0], [0.0, 0.0, 45.203]], "sites_fractional": [["Si", 0.9992, 0.5051, 0.6057], ["Si", 0.1739, 0.8345, 0.6072], ["Si", 0.0037, 0.0063, 0.6062], ["Si", 0.1684, 0.332, 0.6044], ["Si", 0.332, 0.6632, 0.606], ["Si", 0.3296, 0.1635, 0.6075], ["Si", 0.4956, 0.5025, 0.6074], ["Si", 0.6734, 0.8357, 0.606], ["Si", 0.5012, 0.0027, 0.6069], ["Si", 0.6666, 0.3313, 0.6055], ["Si", 0.8287, 0.6627, 0.6071], ["Si", 0.8315, 0.1638, 0.6045], ["C", 0.1677, 0.6672, 0.5921], ["C", 0.335, 0.0009, 0.5926], ["C", 0.1682, 0.1666, 0.5911], ["C", 0.3319, 0.5001, 0.5911], ["C", 0.5016, 0.8336, 0.5944], ["C", 0.4986, 0.3335, 0.5943], ["C", 0.666, 0.6661, 0.5926], ["C", 0.8361, 0.0007, 0.5911], ["C", 0.666, 0.1658, 0.5915], ["C", 0.832, 0.5004, 0.592], ["C", 0.0012, 0.8331, 0.5954], ["C", 0.9996, 0.3355, 0.5934], ["Si", 0.1668, 0.6666, 0.5505], ["Si", 0.3336, 0.0003, 0.5508], ["Si", 0.1672, 0.1664, 0.5501], ["Si", 0.3333, 0.5001, 0.5501], ["Si", 0.5003, 0.8333, 0.5512], ["Si", 0.4992, 0.3332, 0.5514], ["Si", 0.6664, 0.6662, 0.5508], ["Si", 0.8339, 0.9998, 0.55], ["Si", 0.6659, 0.1661, 0.5502], ["Si", 0.8329, 0.5002, 0.5504], ["Si", 0.0002, 0.8332, 0.5516], ["Si", 1.0, 0.334, 0.5507], ["C", 0.1667, 0.5, 0.5367], ["C", 0.3333, 0.8333, 0.5367], ["C", 0.1667, 1.0, 0.5367], ["C", 0.3333, 0.3333, 0.5367], ["C", 0.5, 0.6667, 0.5367], ["C", 0.5, 0.1667, 0.5367], ["C", 0.6667, 0.5, 0.5367], ["C", 0.8333, 0.8333, 0.5367], ["C", 0.6667, 1.0, 0.5367], ["C", 0.8333, 0.3333, 0.5367], ["C", 0.0, 0.6667, 0.5367], ["C", 0.0, 0.1667, 0.5367], ["Si", 0.1667, 0.5, 0.4948], ["Si", 0.3333, 0.8333, 0.4948], ["Si", 0.1667, 1.0, 0.4948], ["Si", 0.3333, 0.3333, 0.4948], ["Si", 0.5, 0.6667, 0.4948], ["Si", 0.5, 0.1667, 0.4948], ["Si", 0.6667, 0.5, 0.4948], ["Si", 0.8333, 0.8333, 0.4948], ["Si", 0.6667, 1.0, 0.4948], ["Si", 0.8333, 0.3333, 0.4948], ["Si", 0.0, 0.6667, 0.4948], ["Si", 0.0, 0.1667, 0.4948], ["C", 0.1667, 0.6667, 0.4809], ["C", 0.3333, 0.0, 0.4809], ["C", 0.1667, 0.1667, 0.4809], ["C", 0.3333, 0.5, 0.4809], ["C", 0.5, 0.8333, 0.4809], ["C", 0.5, 0.3333, 0.4809], ["C", 0.6667, 0.6667, 0.4809], ["C", 0.8333, 0.0, 0.4809], ["C", 0.6667, 0.1667, 0.4809], ["C", 0.8333, 0.5, 0.4809], ["C", 0.0, 0.8333, 0.4809], ["C", 0.0, 0.3333, 0.4809], ["Si", 0.1667, 0.6667, 0.4391], ["Si", 0.3333, 0.0, 0.4391], ["Si", 0.1667, 0.1667, 0.4391], ["Si", 0.3333, 0.5, 0.4391], ["Si", 0.5, 0.8333, 0.4391], ["Si", 0.5, 0.3333, 0.4391], ["Si", 0.6667, 0.6667, 0.4391], ["Si", 0.8333, 0.0, 0.4391], ["Si", 0.6667, 0.1667, 0.4391], ["Si", 0.8333, 0.5, 0.4391], ["Si", 0.0, 0.8333, 0.4391], ["Si", 0.0, 0.3333, 0.4391], ["C", 1.0, 0.5, 0.4253], ["C", 0.1667, 0.8333, 0.4253], ["C", 0.0, 0.0, 0.4253], ["C", 0.1667, 0.3333, 0.4253], ["C", 0.3333, 0.6667, 0.4253], ["C", 0.3333, 0.1667, 0.4253], ["C", 0.5, 0.5, 0.4253], ["C", 0.6667, 0.8333, 0.4253], ["C", 0.5, 1.0, 0.4253], ["C", 0.6667, 0.3333, 0.4253], ["C", 0.8333, 0.6667, 0.4253], ["C", 0.8333, 0.1667, 0.4253], ["Si", 1.0, 0.5, 0.3834], ["Si", 0.1667, 0.8333, 0.3834], ["Si", 0.0, 0.0, 0.3834], ["Si", 0.1667, 0.3333, 0.3834], ["Si", 0.3333, 0.6667, 0.3834], ["Si", 0.3333, 0.1667, 0.3834], ["Si", 0.5, 0.5, 0.3834], ["Si", 0.6667, 0.8333, 0.3834], ["Si", 0.5, 1.0, 0.3834], ["Si", 0.6667, 0.3333, 0.3834], ["Si", 0.8333, 0.6667, 0.3834], ["Si", 0.8333, 0.1667, 0.3834], ["C", 0.1667, 0.6667, 0.3695], ["C", 0.3333, 0.0, 0.3695], ["C", 0.1667, 0.1667, 0.3695], ["C", 0.3333, 0.5, 0.3695], ["C", 0.5, 0.8333, 0.3695], ["C", 0.5, 0.3333, 0.3695], ["C", 0.6667, 0.6667, 0.3695], ["C", 0.8333, 0.0, 0.3695], ["C", 0.6667, 0.1667, 0.3695], ["C", 0.8333, 0.5, 0.3695], ["C", 0.0, 0.8333, 0.3695], ["C", 0.0, 0.3333, 0.3695], ["H", 0.1667, 0.6667, 0.3458], ["H", 0.3333, 0.0, 0.3458], ["H", 0.1667, 0.1667, 0.3458], ["H", 0.3333, 0.5, 0.3458], ["H", 0.5, 0.8333, 0.3458], ["H", 0.5, 0.3333, 0.3458], ["H", 0.6667, 0.6667, 0.3458], ["H", 0.8333, 0.0, 0.3458], ["H", 0.6667, 0.1667, 0.3458], ["H", 0.8333, 0.5, 0.3458], ["H", 0.0, 0.8333, 0.3458], ["H", 0.0, 0.3333, 0.3458], ["Si", 0.997, 0.4986, 0.9985], ["Si", 0.164, 0.8335, 0.0008], ["Si", 0.9981, 0.9989, 0.9997], ["Si", 0.1678, 0.3317, 0.9984], ["Si", 0.3352, 0.674, 0.9981], ["Si", 0.3356, 0.1645, 0.0008], ["Si", 0.4968, 0.4995, 0.9997], ["Si", 0.6662, 0.8309, 0.0008], ["Si", 0.5024, 0.0008, 0.0013], ["Si", 0.6644, 0.3335, 0.0005], ["Si", 0.8319, 0.666, 0.0014], ["Si", 0.8351, 0.1718, 0.9997], ["C", 0.1644, 0.6654, 0.0127], ["C", 0.3339, 0.9984, 0.0144], ["C", 0.1671, 0.1654, 0.0133], ["C", 0.3312, 0.5021, 0.0124], ["C", 0.502, 0.8343, 0.0143], ["C", 0.4989, 0.3345, 0.0141], ["C", 0.6644, 0.6649, 0.0143], ["C", 0.8318, 0.0017, 0.0132], ["C", 0.6681, 0.169, 0.0142], ["C", 0.8328, 0.4992, 0.014], ["C", 0.9978, 0.8337, 0.0145], ["C", 0.0026, 0.3351, 0.0129], ["Si", 0.166, 0.6657, 0.055], ["Si", 0.3333, 0.9995, 0.0559], ["Si", 0.1667, 0.1664, 0.0553], ["Si", 0.3325, 0.5004, 0.0548], ["Si", 0.5003, 0.8332, 0.0557], ["Si", 0.4998, 0.3338, 0.0557], ["Si", 0.6658, 0.666, 0.0558], ["Si", 0.8327, 0.0004, 0.0554], ["Si", 0.6672, 0.1671, 0.0558], ["Si", 0.8335, 0.4996, 0.0556], ["Si", 0.9996, 0.8336, 0.0558], ["Si", 0.0009, 0.334, 0.0551], ["C", 0.1667, 0.5, 0.0695], ["C", 0.3333, 0.8333, 0.0695], ["C", 0.1667, 1.0, 0.0695], ["C", 0.3333, 0.3333, 0.0695], ["C", 0.5, 0.6667, 0.0695], ["C", 0.5, 0.1667, 0.0695], ["C", 0.6667, 0.5, 0.0695], ["C", 0.8333, 0.8333, 0.0695], ["C", 0.6667, 1.0, 0.0695], ["C", 0.8333, 0.3333, 0.0695], ["C", 0.0, 0.6667, 0.0695], ["C", 0.0, 0.1667, 0.0695], ["Si", 0.1667, 0.5, 0.1114], ["Si", 0.3333, 0.8333, 0.1114], ["Si", 0.1667, 1.0, 0.1114], ["Si", 0.3333, 0.3333, 0.1114], ["Si", 0.5, 0.6667, 0.1114], ["Si", 0.5, 0.1667, 0.1114], ["Si", 0.6667, 0.5, 0.1114], ["Si", 0.8333, 0.8333, 0.1114], ["Si", 0.6667, 1.0, 0.1114], ["Si", 0.8333, 0.3333, 0.1114], ["Si", 0.0, 0.6667, 0.1114], ["Si", 0.0, 0.1667, 0.1114], ["C", 0.1667, 0.6667, 0.1254], ["C", 0.3333, 0.0, 0.1254], ["C", 0.1667, 0.1667, 0.1254], ["C", 0.3333, 0.5, 0.1254], ["C", 0.5, 0.8333, 0.1254], ["C", 0.5, 0.3333, 0.1254], ["C", 0.6667, 0.6667, 0.1254], ["C", 0.8333, 0.0, 0.1254], ["C", 0.6667, 0.1667, 0.1254], ["C", 0.8333, 0.5, 0.1254], ["C", 0.0, 0.8333, 0.1254], ["C", 0.0, 0.3333, 0.1254], ["Si", 0.1667, 0.6667, 0.1671], ["Si", 0.3333, 0.0, 0.1671], ["Si", 0.1667, 0.1667, 0.1671], ["Si", 0.3333, 0.5, 0.1671], ["Si", 0.5, 0.8333, 0.1671], ["Si", 0.5, 0.3333, 0.1671], ["Si", 0.6667, 0.6667, 0.1671], ["Si", 0.8333, 0.0, 0.1671], ["Si", 0.6667, 0.1667, 0.1671], ["Si", 0.8333, 0.5, 0.1671], ["Si", 0.0, 0.8333, 0.1671], ["Si", 0.0, 0.3333, 0.1671], ["C", 1.0, 0.5, 0.1809], ["C", 0.1667, 0.8333, 0.1809], ["C", 0.0, 0.0, 0.1809], ["C", 0.1667, 0.3333, 0.1809], ["C", 0.3333, 0.6667, 0.1809], ["C", 0.3333, 0.1667, 0.1809], ["C", 0.5, 0.5, 0.1809], ["C", 0.6667, 0.8333, 0.1809], ["C", 0.5, 1.0, 0.1809], ["C", 0.6667, 0.3333, 0.1809], ["C", 0.8333, 0.6667, 0.1809], ["C", 0.8333, 0.1667, 0.1809], ["Si", 1.0, 0.5, 0.2228], ["Si", 0.1667, 0.8333, 0.2228], ["Si", 0.0, 0.0, 0.2228], ["Si", 0.1667, 0.3333, 0.2228], ["Si", 0.3333, 0.6667, 0.2228], ["Si", 0.3333, 0.1667, 0.2228], ["Si", 0.5, 0.5, 0.2228], ["Si", 0.6667, 0.8333, 0.2228], ["Si", 0.5, 1.0, 0.2228], ["Si", 0.6667, 0.3333, 0.2228], ["Si", 0.8333, 0.6667, 0.2228], ["Si", 0.8333, 0.1667, 0.2228], ["C", 0.1667, 0.6667, 0.2368], ["C", 0.3333, 0.0, 0.2368], ["C", 0.1667, 0.1667, 0.2368], ["C", 0.3333, 0.5, 0.2368], ["C", 0.5, 0.8333, 0.2368], ["C", 0.5, 0.3333, 0.2368], ["C", 0.6667, 0.6667, 0.2368], ["C", 0.8333, 0.0, 0.2368], ["C", 0.6667, 0.1667, 0.2368], ["C", 0.8333, 0.5, 0.2368], ["C", 0.0, 0.8333, 0.2368], ["C", 0.0, 0.3333, 0.2368], ["H", 0.1667, 0.6667, 0.2604], ["H", 0.3333, 0.0, 0.2604], ["H", 0.1667, 0.1667, 0.2604], ["H", 0.3333, 0.5, 0.2604], ["H", 0.5, 0.8333, 0.2604], ["H", 0.5, 0.3333, 0.2604], ["H", 0.6667, 0.6667, 0.2604], ["H", 0.8333, 0.0, 0.2604], ["H", 0.6667, 0.1667, 0.2604], ["H", 0.8333, 0.5, 0.2604], ["H", 0.0, 0.8333, 0.2604], ["H", 0.0, 0.3333, 0.2604], ["O", 0.3604, 0.9242, 0.9178], ["Al", 0.3447, 0.2623, 0.7155], ["O", 0.5882, 0.2682, 0.7661], ["Al", 0.5915, 0.654, 0.9402], ["O", 0.0451, 0.1638, 0.7507], ["O", 0.604, 0.6464, 0.694], ["O", 0.5951, 0.6487, 0.8566], ["O", 0.6784, 0.4353, 0.8504], ["O", 0.8683, 0.8812, 0.6871], ["O", 0.4596, 0.8479, 0.8611], ["O", 0.5359, 0.3662, 0.7202], ["O", 0.1546, 0.8384, 0.9653], ["O", 0.2577, 0.5395, 0.7417], ["O", 0.3459, 0.4154, 0.9011], ["Al", 0.1789, 0.1948, 0.7767], ["O", 0.169, 0.3172, 0.9618], ["O", 0.3837, 0.3152, 0.8453], ["Zr", 0.9323, 0.9787, 0.7282], ["O", 0.836, 0.3182, 0.682], ["Al", 0.1657, 0.6497, 0.6637], ["O", 0.6695, 0.8196, 0.9635], ["O", 0.2405, 0.0868, 0.6984], ["O", 0.6488, 0.0068, 0.7997], ["O", 0.5026, 0.7198, 0.9163], ["O", 0.8388, 0.2877, 0.8482], ["Zr", 0.0791, 0.4309, 0.7664], ["Al", 0.9113, 0.1987, 0.871], ["O", 0.939, 0.3533, 0.7322], ["O", 0.6894, 0.5716, 0.7524], ["Zr", 0.6993, 0.2897, 0.7233], ["O", 0.815, 0.1414, 0.6403], ["O", 0.1823, 0.7578, 0.6952], ["Al", 0.6114, 0.9452, 0.7211], ["O", 0.4924, 0.5017, 0.9632], ["O", 0.7164, 0.7635, 0.7959], ["O", 0.463, 0.6955, 0.8045], ["Zr", 0.6273, 0.8364, 0.8804], ["O", 0.7919, 0.3375, 0.9173], ["O", 0.4849, 0.8435, 0.7554], ["Al", 0.8565, 0.0239, 0.6653], ["O", 0.3009, 0.9397, 0.7523], ["O", 0.0106, 0.1696, 0.6883], ["O", 0.71, 0.8481, 0.6419], ["O", 0.1024, 0.6291, 0.8398], ["O", 0.3028, 0.1412, 0.6434], ["O", 0.5571, 0.1683, 0.8207], ["Zr", 0.2825, 0.7345, 0.7337], ["Al", 0.2366, 0.346, 0.8358], ["Al", 0.8203, 0.7082, 0.7756], ["O", 0.5155, 0.006, 0.9651], ["O", 0.9957, 0.5358, 0.6426], ["Al", 0.6933, 0.1208, 0.8319], ["O", 0.4795, 0.5212, 0.6425], ["O", 0.0968, 0.2721, 0.8626], ["O", 0.0953, 0.4622, 0.9093], ["O", 0.124, 0.6529, 0.7659], ["O", 0.3536, 0.7077, 0.9631], ["O", 0.8025, 0.8726, 0.9042], ["Al", 0.6163, 0.8441, 0.7806], ["O", 0.3017, 0.3451, 0.6877], ["Zr", 0.343, 0.9777, 0.6788], ["O", 0.9281, 0.1846, 0.9098], ["Zr", 0.1652, 0.8939, 0.9244], ["Al", 0.1751, 0.1788, 0.6657], ["O", 0.5547, 0.1643, 0.6912], ["Zr", 0.4952, 0.0461, 0.7772], ["O", 0.975, 0.4831, 0.9617], ["O", 0.7588, 0.033, 0.8572], ["O", 0.4902, 0.2682, 0.9094], ["O", 0.1837, 0.328, 0.6403], ["O", 0.338, 0.2869, 0.7547], ["O", 0.6468, 0.1025, 0.7415], ["Al", 0.2053, 0.4408, 0.8857], ["Al", 0.957, 0.3405, 0.9334], ["O", 0.8454, 0.1851, 0.9628], ["Zr", 0.1402, 0.8495, 0.7851], ["Al", 0.4585, 0.8492, 0.937], ["Al", 0.5729, 0.626, 0.8179], ["O", 0.5425, 0.4562, 0.801], ["O", 0.6677, 0.5724, 0.9155], ["Al", 0.8235, 0.4728, 0.663], ["O", 0.9627, 0.8412, 0.7535], ["O", 0.3235, 0.883, 0.8066], ["Al", 0.7299, 0.7296, 0.6665], ["O", 0.8243, 0.6593, 0.9654], ["O", 0.0111, 0.0385, 0.6421], ["Zr", 0.3229, 0.7223, 0.8328], ["O", 0.719, 0.0285, 0.6886], ["O", 0.793, 0.5197, 0.6983], ["O", 0.9222, 0.4059, 0.7947], ["O", 0.1718, 0.0466, 0.7942], ["Zr", 0.8388, 0.0062, 0.9362], ["O", 0.9224, 0.677, 0.8018], ["O", 0.2041, 0.827, 0.6431], ["Zr", 0.8451, 0.5476, 0.9329], ["Al", 0.3132, 0.4818, 0.663], ["Zr", 0.2885, 0.2605, 0.9345], ["Al", 0.6618, 0.5509, 0.7137], ["Zr", 0.5901, 0.1726, 0.9318], ["O", 0.6877, 0.3274, 0.6414], ["Al", 0.533, 0.3188, 0.8267], ["O", 0.635, 0.9979, 0.9185], ["O", 0.4424, 0.8828, 0.7018], ["O", 0.8046, 0.6364, 0.6442], ["Zr", 0.5389, 0.4447, 0.8827], ["O", 0.3099, 0.6405, 0.6426], ["O", 0.5102, 0.0224, 0.6434], ["Al", 0.6792, 0.1511, 0.6647], ["O", 0.1774, 0.3319, 0.7989], ["O", 0.9979, 0.7044, 0.9106], ["O", 0.2899, 0.523, 0.8509], ["O", 0.1681, 0.0795, 0.9142], ["Al", 0.5303, 0.396, 0.7631], ["O", 0.6596, 0.328, 0.9643], ["O", 0.3495, 0.1643, 0.9646], ["O", 0.1577, 0.4927, 0.6828], ["Al", 0.0024, 0.3336, 0.6965], ["O", 0.9846, 0.996, 0.9637], ["O", 0.733, 0.9035, 0.7439], ["Zr", 0.9029, 0.5005, 0.8293]]}, "definitions": "The barrier for holes is the channel's valence edge less the insulator's, and that for electrons is the insulator's conduction edge less the channel's. By our own rule, the glass's valence edge passes over one filled level for every 20 anions, which in oxides usually puts it 0.2 to 0.7 eV under the highest, and with nitrogen can put it further. Its conduction edge passes over up to as many empty levels that are spread over fewer than ten atoms.", "run_times": ["r²SCAN and HSE06 on the channel's crystal (8 atoms): 8 s on 16 vCPUs (Intel Xeon).", "melt, quench and vibrations of the glass with PET-MAD, 6 runs (108 atoms): 985 to 3,198 s each on 4 vCPUs (AMD EPYC, Intel Xeon).", "r²SCAN relaxation of the glass in the DFT code, 6 runs (108 atoms): 69 to 282 s each on 16 vCPUs (AMD EPYC, Intel Xeon).", "levels of the glass in the DFT code, once with HSE06 and twice with dielectric-dependent PBE0, 6 runs (108 atoms): 236 to 320 s each on 16 vCPUs (AMD EPYC).", "melt and quench of the insulator on the channel with PET-MAD, 10 runs (288 atoms): 1,378 to 4,915 s each on 16 vCPUs (AMD EPYC, Intel Xeon).", "r²SCAN relaxation of the stack in the DFT code, 10 runs (384 atoms): 168 to 424 s each on 16 vCPUs (AMD EPYC, Intel Xeon)."]}